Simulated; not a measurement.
{"formula": "Cr3CoRh4", "space_group": "I4/mmm", "property": "relaxed structure and formation energy", "method": {"name": "r²SCAN", "program": "dft", "known_error": "On magnetic metals in our tests, it missed measured formation enthalpies by 0.08 eV per atom and volumes by 2% on average. Its competing phases and elements may have used any of our builds. Put on one zero, their energies agreed within 0.13 meV per atom in nine of ten, but about one magnetic run in fifty ended in another state."}, "notes": ["A learned potential took the relaxation's first steps, and DFT finished it. No distortion of lower symmetry was looked for, except any that an order of spins or orbitals brings, so the crystal may be unstable against one.", "In our tests the cohesive energies of 22 transition metals missed by 0.4 eV per atom on average, and a compound carries its elements' errors in proportion.", "The states at the Fermi level are averaged over about 0.1 eV.", "A label such as Cr1 counts that element's sites, in the structure's order.", "The formation energy is relative to antiferromagnetic bcc Cr, ferromagnetic fcc Co (lower in r²SCAN than its usual form) and fcc Rh.", "Our list of phases has no other structure of this formula, so none was compared.", "r²SCAN puts the magnetic metals Cr, Fe and Co too low in energy beside many of their compounds, so one that has been made can seem unstable, most of all where that element is among its competing phases. In our tests, the formation energies of CoSb, Co₂P, Zr₂Co, HfCo₂, FeGe, FeSi and Cr₃Si lay about 0.1 to 0.2 eV per atom above measured ones, but those of Pt's alloys with Cr or Fe (CrPt₃, FePt, FePt₃ and Fe₃Pt) lay about as far below.", "r²SCAN can give a metal moments that are too large, or that the real one lacks, and can choose the wrong order.", "r²SCAN's large moments on Cr made several metals' volumes over 5% too large in our tests."], "values": {"formation_energy_eV_per_atom": -0.115, "energy_above_hull_meV_per_atom": 24, "cohesive_energy_eV_per_atom": 4.73, "band_gap_eV": 0.0, "states_at_fermi_level_per_eV_per_atom": 0.83, "unenhanced_sommerfeld_coefficient_mJ_per_K2_per_mol_of_atoms": 1.95, "density_g_per_cm3": 9.81, "volume_Å3_per_atom": 13.26, "magnetic_order": "antiferromagnetic", "kind_of_order_is_decided_in_this_method": true, "net_moment_μB_per_formula_unit": 0.0, "dimensions_of_bonding": 3, "is_polar": false, "nearest_neighbours_Å": {"Co–Rh": 2.6, "Cr–Rh": 2.6}, "neighbours": {"Cr1": "8 Rh at 2.60 Å and 4 Co at 2.70 Å [cuboctahedron]", "Cr2": "8 Rh (4 at 2.66 and 4 at 2.68 Å) and 4 Cr at 2.70 Å [cuboctahedron]", "Co": "8 Rh at 2.60 Å and 4 Cr at 2.70 Å [cuboctahedron]", "Rh": "6 Cr (2 at 2.60, 2 at 2.66 and 2 at 2.68 Å), 2 Co at 2.60 Å and 4 Rh at 2.70 Å [cuboctahedron]"}, "shortest_distances_of_other_pairs_Å": {"Co–Co": 3.82}, "lowest_mixture_of_other_formulas": [{"formula": "CrRh", "space_group": "Pmma", "share_of_atoms": 0.625, "formation_energy_eV_per_atom": -0.159, "structure_is_by_analogy": true}, {"formula": "CrRh3", "space_group": "Pm-3m", "share_of_atoms": 0.25, "formation_energy_eV_per_atom": -0.155, "structure_is_from": "the Materials Project"}, {"formula": "Co", "share_of_atoms": 0.125}], "energy_above_that_mixture_meV_per_atom": 24}, "structure": {"cell": {"a": 3.817, "c": 14.565}, "sites": [["Cr", "2a", 0, 0, 0], ["Cr", "4e", 0, 0, 0.2506], ["Co", "2b", 0, 0, 0.5], ["Rh", "8g", 0, 0.5, 0.1217]], "relaxed_in": "r²SCAN", "before_relaxation": {"source": "a calculated one from the Alexandria database", "space_group": "I4/mmm", "cell": {"a": 3.781, "c": 14.523}, "sites": [["Cr", "2a", 0, 0, 0], ["Cr", "4e", 0, 0, 0.251], ["Co", "2b", 0, 0, 0.5], ["Rh", "8g", 0, 0.5, 0.1267]]}}, "notes_on_the_results": {"notes": ["The hull is built from a list of measured and predicted phases of these elements, in the same method. Most of those were relaxed by a learned potential and then loosely by DFT, which in a few left the potential's cell as it was. Where a further search of such a phase's structure and magnetic order ended lower and lowers the hull, that result counts."]}, "run_times": {"relaxation_and_ground_state": ["The learned potential PET-OMat, first guess at the structure, which DFT may not use (8 atoms): 9 s on 4 vCPUs (AMD EPYC).", "r²SCAN single point, 21 runs: from 10 s (8 atoms, 400 k-points, light settings) to 32 s (16 atoms, 196 k-points, spin-polarised, light settings) on 4 vCPUs (AMD EPYC), summing to 6.2 min.", "r²SCAN single point, 6 runs (16 atoms, spin-polarised): from 10 s to 18 s (both of those: 200 k-points, light settings) on 16 vCPUs (AMD EPYC), summing to 83 s.", "r²SCAN relaxation, 5 runs (spin-polarised): from 14 s (8 atoms, 400 k-points, 4 steps) to 27 s (16 atoms, 400 k-points, 4 steps) on 16 vCPUs (AMD EPYC), summing to 1.8 min.", "r²SCAN single point with band energies (16 atoms, 400 k-points, bands at 123 k-points, spin-polarised): 37 s on 16 vCPUs (AMD EPYC).", "Together these used 87 vCPU-minutes."]}}